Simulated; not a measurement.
{"series": "The ions of Hf(NMe2)₃₋ₙ(NEtMe)ₙ, in the gas", "what_changes": "the number of NMe2 ligands that NEtMe replaces, n", "about": "These values are gathered from the members' own records, and the series may have further members that aren't given here. A pair of members is compared in the methods that have both. The methods disagree on it if two put it in opposite orders, each by more than any stated margin, and it's otherwise too close to tell if one is within that margin. Signs are counted likewise. A percentage is null where the mean size is within the margin. Agreement between methods doesn't show that they're right.", "quantities": [{"quantity": "the vertical ionisation energy, in eV", "methods_and_checks": ["Single points in PySCF, in a triple-zeta basis with diffuse functions (quadruple zeta for CCSD(T)), on ωB97X-D3(BJ) structures, with a shared spin–orbit shift and, unless the value is vertical, zero-point energy. A member may never have been made. The check that follows covers only the members that are marked as within it. On 24 measured vertical ionisation energies of transition metals' compounds (d⁰ and d¹⁰ halides and oxides, metallocenes and two carbonyls), ωB97M-V is off by a mean of 0.22 eV (2.3%), which passes the limit of 5% that was set beforehand, as do its trends."], "members": [{"member": "Hf(NMe2)3", "ωB97M-V": 5.41, "PBE0-D3(BJ)": 5.42, "r²SCAN-D4": 5.45, "B2GP-PLYP-D3(BJ)": 5.33}, {"member": "Hf(NMe2)2(NEtMe)", "ωB97M-V": 5.38, "PBE0-D3(BJ)": 5.39, "r²SCAN-D4": 5.42, "B2GP-PLYP-D3(BJ)": 5.3}, {"member": "Hf(NEtMe)3", "ωB97M-V": 5.3, "PBE0-D3(BJ)": 5.31, "r²SCAN-D4": 5.33, "B2GP-PLYP-D3(BJ)": 5.22}], "agreement": {"margin": 0.05, "all methods": {"on_each_member's_sign": {"agree": 3, "disagree": 0}, "on_each_pair's_order": {"agree": 2, "disagree": 0, "too_close_to_tell": 1}}, "PBE0-D3(BJ) against ωB97M-V": {"on_each_member's_sign": {"agree": 3, "disagree": 0}, "on_each_pair's_order": {"agree": 2, "disagree": 0, "too_close_to_tell": 1}, "mean_difference": 0.01, "mean_absolute_difference_as_percent_of_the_mean_size": 0.2, "mean_absolute_difference_in_changes_between_members_as_percent_of_their_mean_size": 0.0}, "r²SCAN-D4 against ωB97M-V": {"on_each_member's_sign": {"agree": 3, "disagree": 0}, "on_each_pair's_order": {"agree": 2, "disagree": 0, "too_close_to_tell": 1}, "mean_difference": 0.0367, "mean_absolute_difference_as_percent_of_the_mean_size": 0.7, "mean_absolute_difference_in_changes_between_members_as_percent_of_their_mean_size": 9.1}, "B2GP-PLYP-D3(BJ) against ωB97M-V": {"on_each_member's_sign": {"agree": 3, "disagree": 0}, "on_each_pair's_order": {"agree": 2, "disagree": 0, "too_close_to_tell": 1}, "mean_difference": -0.08, "mean_absolute_difference_as_percent_of_the_mean_size": 1.5, "mean_absolute_difference_in_changes_between_members_as_percent_of_their_mean_size": 0.0}}}, {"quantity": "the adiabatic ionisation energy, in eV", "methods_and_checks": ["Single points in PySCF, in a triple-zeta basis with diffuse functions (quadruple zeta for CCSD(T)), on ωB97X-D3(BJ) structures, with a shared spin–orbit shift and, unless the value is vertical, zero-point energy. A member may never have been made. Each ion has the lowest form that any start reached. Other isomers weren't searched for, and may lie lower. The check that follows covers only the members that are marked as within it. On 23 measured adiabatic ionisation energies of transition metals' compounds (small oxides, carbonyls, Cp compounds and three monofluorides), ωB97M-V is off by a mean of 0.22 eV (2.9%), which passes the limit of 5% that was set beforehand, as do its trends."], "members": [{"member": "Hf(NMe2)3", "ωB97M-V": 5.23, "PBE0-D3(BJ)": 5.24, "r²SCAN-D4": 5.25, "B2GP-PLYP-D3(BJ)": 5.17}, {"member": "Hf(NMe2)2(NEtMe)", "ωB97M-V": 5.19, "PBE0-D3(BJ)": 5.19, "r²SCAN-D4": 5.2, "B2GP-PLYP-D3(BJ)": 5.12}, {"member": "Hf(NEtMe)3", "note": "Hf(NEtMe)3⁺ has 2 new Hf–C contacts at a bonding distance (2.69 Å). So this value isn't comparable with an intact ion's.", "ωB97M-V": 4.81, "PBE0-D3(BJ)": 4.81, "r²SCAN-D4": 4.82, "B2GP-PLYP-D3(BJ)": 4.74}], "agreement": {"margin": 0.05, "all methods": {"on_each_member's_sign": {"agree": 3, "disagree": 0}, "on_each_pair's_order": {"agree": 2, "disagree": 0, "too_close_to_tell": 1}}, "PBE0-D3(BJ) against ωB97M-V": {"on_each_member's_sign": {"agree": 3, "disagree": 0}, "on_each_pair's_order": {"agree": 2, "disagree": 0, "too_close_to_tell": 1}, "mean_difference": 0.00333, "mean_absolute_difference_as_percent_of_the_mean_size": 0.1, "mean_absolute_difference_in_changes_between_members_as_percent_of_their_mean_size": 2.4}, "r²SCAN-D4 against ωB97M-V": {"on_each_member's_sign": {"agree": 3, "disagree": 0}, "on_each_pair's_order": {"agree": 2, "disagree": 0, "too_close_to_tell": 1}, "mean_difference": 0.0133, "mean_absolute_difference_as_percent_of_the_mean_size": 0.3, "mean_absolute_difference_in_changes_between_members_as_percent_of_their_mean_size": 2.4}, "B2GP-PLYP-D3(BJ) against ωB97M-V": {"on_each_member's_sign": {"agree": 3, "disagree": 0}, "on_each_pair's_order": {"agree": 2, "disagree": 0, "too_close_to_tell": 1}, "mean_difference": -0.0667, "mean_absolute_difference_as_percent_of_the_mean_size": 1.3, "mean_absolute_difference_in_changes_between_members_as_percent_of_their_mean_size": 2.4}}}, {"quantity": "the adiabatic electron affinity, in eV", "methods_and_checks": ["Single points in PySCF, in a triple-zeta basis with diffuse functions (quadruple zeta for CCSD(T)), on ωB97X-D3(BJ) structures, with a shared spin–orbit shift and, unless the value is vertical, zero-point energy. A member may never have been made. Each ion has the lowest form that any start reached. Other isomers weren't searched for, and may lie lower. The check that follows covers only the members that are marked as within it. On 36 measured adiabatic electron affinities of transition metals' compounds (mostly oxides and carbonyls, with only two halides), ωB97M-V is off by a mean of 0.20 eV (9.8%), which passes the limit of 12% that was set beforehand, as do its trends."], "members": [{"member": "Hf(NMe2)3", "note": "Hf(NMe2)3⁻ holds its electron so weakly that more diffuse functions might bind it markedly more.", "ωB97M-V": 0.11, "PBE0-D3(BJ)": 0.1, "r²SCAN-D4": 0.08, "B2GP-PLYP-D3(BJ)": 0.21}, {"member": "Hf(NMe2)2(NEtMe)", "note": "Hf(NMe2)2(NEtMe)⁻ holds its electron so weakly that more diffuse functions might bind it markedly more.", "ωB97M-V": 0.12, "PBE0-D3(BJ)": 0.08, "r²SCAN-D4": 0.07, "B2GP-PLYP-D3(BJ)": 0.2}, {"member": "Hf(NEtMe)3", "note": "Hf(NEtMe)3⁻ holds its electron so weakly that more diffuse functions might bind it markedly more.", "ωB97M-V": 0.07, "PBE0-D3(BJ)": 0.03, "r²SCAN-D4": 0.03, "B2GP-PLYP-D3(BJ)": 0.14}], "agreement": {"margin": 0.05, "all methods": {"on_each_member's_sign": {"agree": 2, "disagree": 0, "too_close_to_tell": 1}, "on_each_pair's_order": {"agree": 0, "disagree": 0, "too_close_to_tell": 3}}, "PBE0-D3(BJ) against ωB97M-V": {"on_each_member's_sign": {"agree": 2, "disagree": 0, "too_close_to_tell": 1}, "on_each_pair's_order": {"agree": 0, "disagree": 0, "too_close_to_tell": 3}, "mean_difference": -0.03, "mean_absolute_difference_as_percent_of_the_mean_size": 30.0, "mean_absolute_difference_in_changes_between_members_as_percent_of_their_mean_size": null}, "r²SCAN-D4 against ωB97M-V": {"on_each_member's_sign": {"agree": 2, "disagree": 0, "too_close_to_tell": 1}, "on_each_pair's_order": {"agree": 0, "disagree": 0, "too_close_to_tell": 3}, "mean_difference": -0.04, "mean_absolute_difference_as_percent_of_the_mean_size": 40.0, "mean_absolute_difference_in_changes_between_members_as_percent_of_their_mean_size": null}, "B2GP-PLYP-D3(BJ) against ωB97M-V": {"on_each_member's_sign": {"agree": 3, "disagree": 0}, "on_each_pair's_order": {"agree": 0, "disagree": 0, "too_close_to_tell": 3}, "mean_difference": 0.0833, "mean_absolute_difference_as_percent_of_the_mean_size": 83.3, "mean_absolute_difference_in_changes_between_members_as_percent_of_their_mean_size": null}}}, {"quantity": "the peak of the total cross section for ionisation by electrons, in Å²", "methods_and_checks": ["The binary-encounter-Bethe (BEB) model, on PySCF's Hartree–Fock orbitals with its threshold moved to DFT's ionisation energy, or on G₀W₀'s levels from ωB97X-D3(BJ). Both have core potentials beyond Ne. On 1 measured peak cross section of a transition metal's compound, BEB on Hartree–Fock's levels is off by 0.30 Å² (2.0%), but that is too few to judge."], "members": [{"member": "Hf(NMe2)3", "BEB on Hartree–Fock's levels": 28.1, "BEB on G₀W₀'s levels": 32.3}, {"member": "Hf(NMe2)2(NEtMe)", "BEB on Hartree–Fock's levels": 30.6, "BEB on G₀W₀'s levels": 35.2}, {"member": "Hf(NEtMe)3", "BEB on Hartree–Fock's levels": 35.7, "BEB on G₀W₀'s levels": 41.3}], "agreement": {"BEB on G₀W₀'s levels against BEB on Hartree–Fock's levels": {"on_each_member's_sign": {"agree": 3, "disagree": 0}, "on_each_pair's_order": {"agree": 3, "disagree": 0}, "mean_difference": 4.8, "mean_absolute_difference_as_percent_of_the_mean_size": 15.3, "mean_absolute_difference_in_changes_between_members_as_percent_of_their_mean_size": 18.4}}}, {"quantity": "the mean static electronic polarisability, in Å³", "methods_and_checks": ["ωB97M-V without its VV10 term, in PySCF, with all electrons in x2c-TZVPPall and diffuse functions. The polarisability is the electronic part alone, from the dipole in small static fields. The check that follows covers only the members that are marked as within it. On 16 measured polarisabilities (of hydrides, halides, three metallocenes and OsO4), ωB97M-V is off by a mean of 0.31 Å³ (3.6%), which passes the limit of 6% that was set beforehand, as do its trends."], "members": [{"member": "Hf(NMe2)3", "ωB97M-V": 24.3}, {"member": "Hf(NMe2)2(NEtMe)", "ωB97M-V": 26.1}, {"member": "Hf(NEtMe)3", "ωB97M-V": 29.2}]}]}